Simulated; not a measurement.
{"material": "amorphous SiO₂/largely crystalline HfO₂ with an oxide layer of 75% Dy and 25% Sc", "family": "dipole layers between amorphous silica and largely crystalline hafnia", "design": {"dopant": "Sc", "codopant": "Dy", "share": 75}, "added_cations_1e14_per_cm2": {"Dy": 5.44, "Sc": 1.81}, "method": "Learned potentials made this structure. NEP89 quenched the two films, and PET-MAD relaxed them, and then, with every mass set to 25 u, melted the middle of the stack at 5000 K, held it at 3200 K for 4.5 ps, cooled it to 1400 K in 9 ps and then to 100 K, and relaxed it. r²SCAN in our DFT code at 500 eV (PAW, Γ point, dipole correction) then relaxed it for up to 12 steps, towards 0.12 eV/Å. Atoms tagged 0 stayed where the potentials put them, and those tagged 2 moved as one body. The undoped stacks' and crystalline oxides' values were calculated beforehand in our DFT code, with the same PAW files. A threshold shift is the vacuum step of a blank, which is the same stack with a layer of HfO₂, less this stack's. The learned potential is poor for open 4f shells, so it melted Y in place of Dy, and only the DFT relaxation tells the two apart. There Dy is trivalent, with its 4f electrons held in the core, so their levels are left out of the gap.", "check_against_measurements": "This method missed its check: for six elements, differences between mean shifts were 0.32 V off, where 0.25 was allowed and predicting no change gives 0.44. That supports a large change's direction, and not its size. The other quantities are unchecked. Measured with Dy alone, in other stacks: about −0.25 V from a 1 nm cap, of which an unknown share reached the interface (Van Elshocht et al., Journal of Vacuum Science and Technology B 27, 209, 2009). Measured with Sc alone, in other stacks: −0.05 V for a whole film of its oxide, with fixed charge taken out (Adachi et al., ECS Transactions 11(4), 157, 2007).", "limits": "There is no silicon channel, gate metal or fixed charge, and the layer was put at the interface by hand. The potentials have no explicit long-range electrostatics. PET-MAD's energies favour large dipoles more than r²SCAN's do, so it probably exaggerates differences between layers. The slab's free faces can set its gap. The melt's height is fixed by an assumed volume for each oxide, which the added thickness mostly repeats.", "note": "This is one small glass. Its step scatters from glass to glass by 0.6 to 1.2 V, depending on the layer, so only the mean of many is a prediction. A state's shares are as our DFT code divides it among the atoms, and another division would give other shares.", "caution": "Some of these results are doubtful; see the notes after them.", "zero_of_the_shifts": "The blank only adds HfO₂ to HfO₂, which should shift nothing, yet its vacuum step lies 0.26 ± 0.05 V from that of the stack with no layer, for an unknown cause. So the zero of these shifts is unsure by about that much, and those from the blank were mostly more negative than the measured ones.", "threshold_shift_of_all_cells_V": {"mean": -0.432, "standard_error": 0.078, "cells": 127, "mean_from_the_stack_with_no_layer": -0.169}, "r2SCAN": {"vacuum_step_hafnia_less_silica_eV": -0.767, "slab_gap_eV": 4.346, "highest_filled_state_shares": {"Si": 0.0, "O": 0.95, "Hf": 0.04, "Dy": 0.0, "Sc": 0.0}, "lowest_empty_state_shares": {"Si": 0.02, "O": 0.5, "Hf": 0.4, "Dy": 0.06, "Sc": 0.01}, "threshold_shift_V": -1.074, "largest_force_left_eV_per_angstrom": 0.071, "dopants": {"Dy": {"effective_coordination_number": 4.71, "oxygen_bond_angstrom": 2.23, "share_of_its_oxygens_on_Si": 0.42, "share_of_its_oxygens_on_Hf": 0.58}, "Sc": {"effective_coordination_number": 5.41, "oxygen_bond_angstrom": 2.132, "share_of_its_oxygens_on_Si": 0.45, "share_of_its_oxygens_on_Hf": 0.27}}, "Si_O_Si_bridges": 42, "oxygens_on_one_Si": 12, "O_O_bonds": 0}, "structure_from_the_learned_potentials": {"cell_angstrom": [10.5, 10.5, 29.0], "elements": "Si O O O O Si Si O O O Si O Si O O Si Si O Si Si O O O O O O O Si O O Si O O O O O O O Si O Si Si O O Si O Si O O O O Si O O O O Si O O O Si O O Si O O Si O O Si Si Si O O O O Hf O O Hf Hf O O O O O Hf O O O O O Hf O O O Hf O O O O O O Hf O O Hf Hf Hf O O O O O Hf O O Hf Hf Hf O O Hf O O Hf O O O O Hf Hf O O Hf O Hf O Hf Hf O Hf Hf O Dy O Dy Sc O O O Dy Dy O Sc Dy O O O Dy O O O O", "tags": "11111010010010001101010101001101001111001001101010010010000111100101101111211121121112111212112221221111212212122111111222222121212211222212222211111111111111111111", "positions_angstrom": [[0.043, 1.08, 11.845], [7.348, 9.247, 12.111], [3.296, 9.498, 10.78], [7.173, 7.545, 19.442], [9.38, 6.377, 13.543], [1.683, 9.349, 5.822], [9.152, 6.892, 9.512], [3.358, 4.165, 8.418], [4.925, 0.256, 5.58], [8.613, 8.311, 10.042], [9.61, 0.079, 6.007], [5.833, 0.377, 8.047], [6.256, 0.986, 14.111], [0.012, 7.313, 8.699], [5.95, 8.423, 5.251], [5.747, 9.278, 8.317], [8.339, 1.854, 9.884], [2.438, 4.088, 12.721], [7.364, 8.308, 6.095], [6.875, 3.254, 12.086], [2.105, 6.207, 7.666], [1.438, 6.575, 12.331], [8.967, 1.576, 5.829], [7.073, 3.237, 16.84], [4.511, 8.769, 7.371], [5.499, 8.692, 9.771], [7.072, 8.589, 7.678], [4.584, 9.181, 5.777], [7.872, 0.31, 10.073], [5.113, 1.875, 14.831], [1.116, 0.447, 8.127], [5.43, 3.869, 12.261], [8.209, 4.13, 6.519], [3.106, 8.949, 5.099], [10.06, 7.976, 15.718], [9.212, 5.955, 10.83], [7.336, 2.908, 10.569], [5.448, 10.055, 13.638], [8.014, 2.541, 6.751], [8.266, 6.064, 8.419], [5.862, 4.336, 16.622], [0.682, 6.831, 7.294], [0.907, 7.991, 6.216], [9.753, 10.085, 11.81], [6.077, 8.654, 12.915], [1.533, 2.036, 8.113], [8.412, 9.59, 10.963], [8.243, 2.182, 8.323], [1.704, 4.977, 10.188], [2.145, 10.183, 7.134], [6.48, 2.259, 6.343], [2.521, 0.389, 10.461], [10.131, 0.107, 7.564], [10.202, 5.732, 6.638], [6.884, 1.789, 12.839], [7.892, 6.78, 5.926], [8.597, 5.654, 6.869], [3.987, 2.076, 7.152], [8.492, 9.428, 5.687], [7.989, 4.32, 12.652], [1.519, 5.074, 11.825], [3.564, 6.779, 9.812], [9.822, 1.915, 10.625], [5.31, 1.259, 6.784], [0.48, 10.253, 5.128], [3.369, 1.591, 9.71], [3.064, 2.584, 8.351], [1.256, 10.352, 9.584], [4.836, 7.964, 12.076], [2.675, 5.5, 8.986], [4.19, 8.121, 10.565], [9.222, 5.32, 12.329], [4.285, 3.978, 16.307], [7.482, 8.321, 16.567], [1.937, 9.248, 22.087], [6.615, 7.667, 13.994], [7.249, 9.176, 18.219], [3.08, 7.166, 14.59], [8.935, 9.248, 22.085], [3.53, 9.04, 18.15], [1.917, 6.423, 19.787], [3.687, 8.922, 23.9], [2.128, 8.092, 16.951], [9.321, 2.585, 18.414], [0.158, 5.321, 20.3], [1.933, 1.276, 21.885], [8.617, 1.671, 16.469], [8.982, 5.336, 18.12], [3.736, 5.339, 20.243], [5.436, 3.997, 22.086], [7.186, 10.33, 20.304], [8.937, 4.0, 22.089], [5.255, 6.503, 19.554], [3.407, 7.864, 19.81], [3.686, 1.229, 23.84], [0.185, 6.482, 23.85], [3.688, 10.361, 22.369], [0.16, 0.569, 20.298], [7.186, 6.48, 23.845], [1.937, 4.0, 22.084], [10.028, 0.186, 16.359], [7.52, 0.766, 17.932], [3.665, 0.314, 20.208], [5.559, 1.046, 19.663], [0.189, 3.67, 23.899], [1.73, 10.053, 18.471], [5.436, 7.776, 23.476], [0.185, 10.363, 22.37], [7.618, 3.894, 18.8], [7.185, 3.67, 23.901], [1.94, 2.348, 18.017], [0.185, 8.924, 23.899], [8.934, 1.276, 21.889], [1.991, 5.381, 18.124], [3.506, 1.924, 16.648], [0.244, 7.526, 19.021], [2.448, 2.527, 15.012], [8.776, 0.96, 19.687], [9.043, 6.585, 19.74], [8.935, 7.776, 23.476], [8.937, 6.528, 21.891], [3.688, 6.48, 23.848], [5.436, 2.525, 23.475], [5.434, 1.275, 21.889], [0.186, 1.23, 23.842], [1.918, 1.134, 19.638], [7.184, 8.922, 23.9], [9.209, 9.553, 18.727], [5.434, 6.523, 21.892], [7.323, 5.23, 20.274], [8.936, 2.525, 23.475], [1.935, 7.777, 23.479], [9.918, 3.05, 15.75], [7.155, 2.392, 19.993], [0.186, 5.115, 22.376], [5.437, 9.247, 22.083], [3.687, 5.114, 22.374], [7.187, 1.229, 23.846], [0.231, 8.934, 17.433], [7.187, 5.112, 22.374], [1.935, 6.528, 21.894], [1.936, 2.525, 23.471], [7.187, 10.363, 22.372], [3.686, 3.671, 23.899], [0.386, 4.106, 17.453], [4.642, 7.259, 17.738], [3.229, 9.263, 14.536], [0.983, 7.002, 14.242], [5.352, 9.834, 18.503], [7.608, 0.658, 14.979], [1.201, 5.148, 15.382], [4.18, 3.788, 13.942], [9.769, 9.89, 14.341], [0.063, 4.349, 12.313], [0.811, 3.327, 14.254], [7.932, 6.71, 15.3], [4.717, 2.091, 18.248], [10.319, 1.54, 13.372], [1.687, 0.985, 11.728], [3.153, 6.126, 16.453], [6.221, 5.266, 15.384], [5.919, 4.982, 18.147], [1.217, 9.135, 13.972], [3.555, 10.432, 16.401]]}, "structure_after_r2SCAN": {"cell_angstrom": [10.5, 10.5, 29.0], "elements": "Si O O O O Si Si O O O Si O Si O O Si Si O Si Si O O O O O O O Si O O Si O O O O O O O Si O Si Si O O Si O Si O O O O Si O O O O Si O O O Si O O Si O O Si O O Si Si Si O O O O Hf O O Hf Hf O O O O O Hf O O O O O Hf O O O Hf O O O O O O Hf O O Hf Hf Hf O O O O O Hf O O Hf Hf Hf O O Hf O O Hf O O O O Hf Hf O O Hf O Hf O Hf Hf O Hf Hf O Dy O Dy Sc O O O Dy Dy O Sc Dy O O O Dy O O O O", "tags": "11111010010010001101010101001101001111001001101010010010000111100101101111211121121112111212112221221111212212122111111222222121212211222212222211111111111111111111", "positions_angstrom": [[0.004, 1.013, 11.832], [7.321, 9.237, 12.102], [3.29, 9.481, 10.778], [7.029, 7.442, 19.306], [9.313, 6.286, 13.501], [1.683, 9.349, 5.822], [9.149, 6.88, 9.509], [3.358, 4.165, 8.418], [4.925, 0.256, 5.58], [8.568, 8.283, 10.022], [9.61, 0.079, 6.007], [5.833, 0.377, 8.047], [6.154, 0.914, 14.017], [0.012, 7.313, 8.699], [5.95, 8.423, 5.251], [5.747, 9.278, 8.317], [8.317, 1.822, 9.874], [2.36, 4.026, 12.634], [7.364, 8.308, 6.095], [6.791, 3.202, 12.027], [2.105, 6.207, 7.666], [1.34, 6.511, 12.265], [8.967, 1.576, 5.829], [6.934, 3.132, 16.698], [4.511, 8.769, 7.371], [5.488, 8.683, 9.763], [7.072, 8.589, 7.678], [4.584, 9.181, 5.777], [7.838, 0.28, 10.043], [5.007, 1.795, 14.727], [1.116, 0.447, 8.127], [5.348, 3.821, 12.174], [8.209, 4.13, 6.519], [3.106, 8.949, 5.099], [9.939, 7.863, 15.615], [9.166, 5.926, 10.808], [7.296, 2.873, 10.524], [5.369, 9.967, 13.583], [8.014, 2.541, 6.751], [8.266, 6.064, 8.419], [5.717, 4.221, 16.499], [0.682, 6.831, 7.294], [0.907, 7.991, 6.216], [9.73, 10.019, 11.759], [6.048, 8.592, 12.88], [1.533, 2.036, 8.113], [8.372, 9.562, 10.937], [8.243, 2.182, 8.323], [1.653, 4.956, 10.13], [2.145, 10.183, 7.134], [6.48, 2.259, 6.343], [2.508, 0.371, 10.461], [10.131, 0.107, 7.564], [10.202, 5.732, 6.638], [6.781, 1.724, 12.751], [7.892, 6.78, 5.926], [8.597, 5.654, 6.869], [3.987, 2.076, 7.152], [8.492, 9.428, 5.687], [7.909, 4.256, 12.615], [1.437, 5.015, 11.763], [3.558, 6.759, 9.798], [9.797, 1.862, 10.61], [5.31, 1.259, 6.784], [0.48, 10.253, 5.128], [3.357, 1.579, 9.713], [3.064, 2.584, 8.351], [1.258, 10.327, 9.57], [4.823, 7.893, 12.034], [2.675, 5.5, 8.986], [4.177, 8.102, 10.546], [9.148, 5.245, 12.281], [4.139, 3.871, 16.201], [7.402, 8.201, 16.435], [1.783, 9.111, 21.933], [6.638, 7.575, 13.896], [7.098, 9.064, 18.072], [2.979, 7.102, 14.489], [8.781, 9.111, 21.932], [3.39, 8.954, 18.065], [1.769, 6.306, 19.645], [3.533, 8.785, 23.746], [2.012, 8.005, 16.821], [9.181, 2.49, 18.292], [0.003, 5.186, 20.131], [1.778, 1.138, 21.732], [8.517, 1.581, 16.346], [8.823, 5.251, 17.957], [3.59, 5.21, 20.094], [5.282, 3.86, 21.932], [7.029, 10.216, 20.144], [8.783, 3.863, 21.935], [5.116, 6.372, 19.432], [3.25, 7.749, 19.695], [3.532, 1.092, 23.686], [0.031, 6.344, 23.696], [3.534, 10.224, 22.215], [0.012, 0.459, 20.147], [7.032, 6.343, 23.691], [1.783, 3.863, 21.93], [9.9, 0.082, 16.238], [7.415, 0.65, 17.776], [3.505, 0.161, 20.036], [5.405, 0.941, 19.523], [0.035, 3.533, 23.745], [1.568, 9.95, 18.348], [5.282, 7.639, 23.322], [0.031, 10.226, 22.216], [7.479, 3.781, 18.658], [7.031, 3.533, 23.747], [1.757, 2.25, 17.884], [0.031, 8.787, 23.745], [8.78, 1.139, 21.735], [1.881, 5.289, 17.986], [3.336, 1.844, 16.546], [0.102, 7.414, 18.89], [2.34, 2.438, 14.881], [8.631, 0.845, 19.543], [8.888, 6.485, 19.593], [8.781, 7.639, 23.322], [8.783, 6.39, 21.738], [3.533, 6.343, 23.694], [5.281, 2.388, 23.321], [5.28, 1.138, 21.735], [0.032, 1.093, 23.688], [1.764, 1.03, 19.505], [7.03, 8.784, 23.746], [9.06, 9.42, 18.599], [5.28, 6.386, 21.738], [7.179, 5.113, 20.124], [8.782, 2.388, 23.321], [1.781, 7.64, 23.325], [9.785, 3.008, 15.647], [7.006, 2.278, 19.837], [0.032, 4.978, 22.222], [5.283, 9.11, 21.93], [3.533, 4.977, 22.22], [7.033, 1.092, 23.692], [0.103, 8.834, 17.325], [7.033, 4.975, 22.22], [1.781, 6.39, 21.741], [1.782, 2.388, 23.318], [7.033, 10.226, 22.218], [3.532, 3.534, 23.745], [0.243, 4.033, 17.361], [4.523, 7.179, 17.636], [3.088, 9.195, 14.461], [0.88, 6.919, 14.188], [5.217, 9.762, 18.326], [7.505, 0.568, 14.867], [1.105, 5.072, 15.293], [4.085, 3.712, 13.85], [9.586, 9.723, 14.263], [-0.016, 4.274, 12.232], [0.703, 3.259, 14.176], [7.851, 6.541, 15.239], [4.55, 2.009, 18.143], [10.234, 1.454, 13.347], [1.652, 0.943, 11.723], [3.068, 6.039, 16.343], [6.047, 5.171, 15.264], [5.771, 4.87, 18.017], [1.077, 9.054, 13.913], [3.404, 10.359, 16.311]]}, "notes_on_the_results": {"known_limit": "Where our DFT code holds a lanthanide's 4f shell in the core, it uses pslibrary's PAW files with an added f projector. That projector was set by agreement with VASP, so a repeat in VASP isn't wholly independent. "}, "run_times": ["melt and quench of 2 cells with the learned potential PET-MAD, 64 runs (164 atoms): 2,870 to 5,125 s each on 4 vCPUs (AMD EPYC).", "r²SCAN relaxation in our DFT code, 128 runs (164 atoms): 122 to 1,159 s each on 16 vCPUs (AMD EPYC, Intel Xeon).", "HSE06 single point in our DFT code, 4 runs (164 atoms): 461 to 818 s each on 16 vCPUs (AMD EPYC, Intel Xeon)."]}